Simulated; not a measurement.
{"material": "amorphous Ge₁₇In₁₇Ga₁₄Te₅₂", "family": "infrared chalcogenide glasses", "design": {"base": "Te", "second": "Ge", "second_percent": 17, "third": "In", "third_percent": 17, "fourth": "Ga", "fourth_percent": 14}, "nominal_atomic_percent": {"Ga": 14.0, "Ge": 17.0, "In": 17.0, "Te": 52.0}, "method": "One cell of this glass, which learned potentials quenched from the melt and DFT then relaxed. One cell's values scatter about the glass's. The melts were cooled under a load, which was chosen to bring six trial glasses near their measured densities. So fast a quench leaves more disorder than a real glass has, and the composition may really crystallise or unmix. The cells were relaxed in r²SCAN+rVV10 at one k-point, without spin, first by VASP and then more tightly by our DFT code, which moved this cell's atoms by up to 0.21 Å. The density, the neighbours, the spectrum and HSE06's levels are our DFT code's, of the cells as it left them. The moduli, the formation energy and any dielectric constant are VASP's, of the cells as VASP had left them. A cell counts as relaxed if no force is over 0.15 eV/Å. A learned potential proposes how the ions follow a strain or a field, and directions in which it slides are pinned. That can leave one cell's modulus a fifth too high. The moduli are Voigt's averages, an upper bound. Neighbours are counted within 0.4 Å of the sum of their covalent radii but not across four-membered rings, and their means are over the atoms. The mean bond length averages each kind of bond's median. The formation energy is from the elements' crystals and molecules, whose runs had their own cutoff and k-meshes, with no correction. The electrons' responses are plain r²SCAN's. The spectrum is our DFT code's, of independent electrons on a 2×2×2 mesh, with the empty bands raised by HSE06's shift. Tauc's line is fitted where α is 100,000 to 400,000 per cm. The index is at 1550 nm, from that spectrum alone. The index leaves out the defects' absorption, below the Tauc gap or under 0.25 eV in r²SCAN. A nearly gapless cell's index can be a fifth from the others'. In plain r²SCAN this cell's gap is 0.53 eV at Γ, but 0.30 eV on the spectrum's mesh, so a gap at Γ overstates its band gap.", "check_against_measurements": {"summary": "Against measurements on chalcogenide films and glasses, this method's mean error, and its root-mean-square error in a change, were: density 3% low and 4% (32 cases, and 1 with no value); Young's modulus 14% low and 20% (32 cases); index 7% high and 11% (18 cases); dielectric constant κ 4% high and 24% (8 cases, and 2 with no value); Tauc gap 22% low and 29% (27 cases). Over amorphous materials of all sorts, they were 1% high and 2% for 50 bond lengths, and 1% high and 13% for 53 coordination numbers. Between like materials the Tauc gap did no better than predicting no change. There were too few cases to judge dielectric constant κ. No formation energy or thermal conductivity was compared. The check didn't have our DFT code's relaxation, spectra and levels, so the errors with those are untested.", "properties": {"density": {"bar": "met", "least_change_taken_as_resolved": "10%"}, "Young's modulus": {"bar": "missed, with an error in a change of 20%, against a bar of 13% and 44% for predicting no change", "least_change_taken_as_resolved": "22%"}, "refractive index": {"bar": "missed, with an error in a change of 11%, against a bar of 3.5% and 22% for predicting no change", "least_change_taken_as_resolved": "13%"}, "mean bond length": {"bar": "missed, with an error in a change of 2.7% among films, against a bar of 2% and 22% for predicting no change", "least_change_taken_as_resolved": "4%"}, "mean coordination number": {"bar": "missed, with an error in a change of 13% (15% among films), against a bar of 10% and 69% for predicting no change", "least_change_taken_as_resolved": "17%"}}, "failed": {"Tauc gap, between like materials": "an error in a change of 29%, against a bar of 9% and 24% for predicting no change"}}, "atoms_in_the_cell": {"Ga": 14, "Ge": 17, "In": 18, "Te": 53}, "density_g_per_cm3": 5.593, "youngs_modulus_gpa": null, "mean_coordination": 3.176, "mean_bond_length_angstrom": 2.741, "formation_energy_ev_per_atom": -0.187, "refractive_index": 4.185, "tauc_gap_ev": 0.542, "bulk_modulus_gpa": null, "shear_modulus_gpa": null, "hse06_gap_between_levels_at_gamma_ev": 0.717, "failures": ["It gave no response to a field. As VASP had left it, its ε∞ was very uneven or far too large, as a level in the gap can make it, and is left out."], "structure_from_the_learned_potential": {"cubic_cell_side_angstrom": 14.786, "positions_angstrom": {"Ga": [[7.319, 6.345, 10.029], [4.807, 13.652, 11.95], [4.231, 4.591, 14.298], [8.934, 2.297, 7.674], [11.096, 13.732, 14.708], [0.216, 1.251, 6.865], [6.77, 6.126, 1.382], [11.554, 7.722, 13.449], [1.936, 8.462, 11.07], [10.916, 4.479, 12.821], [1.51, 10.538, 2.776], [1.709, 9.684, 6.837], [12.295, 14.139, 7.842], [13.241, 2.784, 0.283]], "Ge": [[10.939, 5.725, 5.743], [5.1, 10.212, 9.404], [9.054, 8.885, 2.847], [0.444, 3.725, 6.717], [4.977, 11.712, 5.69], [2.813, 6.58, 0.026], [3.881, 8.883, 0.091], [7.919, 10.403, 1.192], [11.205, 1.379, 0.295], [1.765, 6.953, 4.615], [3.101, 11.13, 13.733], [8.654, 6.169, 4.863], [2.745, 12.873, 5.609], [9.02, 13.745, 11.829], [7.829, 10.12, 8.848], [2.86, 11.833, 9.638], [14.443, 5.893, 5.748]], "In": [[11.097, 6.923, 10.152], [12.186, 2.321, 4.204], [12.436, 11.581, 4.934], [1.569, 3.73, 2.796], [12.477, 10.318, 1.467], [3.185, 6.237, 8.756], [5.604, 2.92, 9.5], [8.2, 0.068, 3.937], [0.127, 4.427, 11.472], [2.575, 1.651, 13.627], [9.13, 11.959, 7.382], [6.57, 4.547, 5.121], [11.514, 11.153, 10.948], [11.389, 0.906, 11.076], [4.436, 0.601, 8.306], [6.581, 0.961, 0.011], [6.257, 11.488, 3.182], [0.203, 13.136, 0.144]], "Te": [[9.582, 2.294, 13.291], [7.026, 1.83, 5.938], [0.921, 6.351, 1.992], [2.762, 0.679, 5.953], [8.553, 13.219, 14.43], [10.45, 9.862, 14.446], [2.671, 4.077, 5.353], [12.57, 7.177, 7.184], [9.871, 2.014, 2.559], [1.572, 13.075, 3.284], [0.174, 9.328, 4.724], [12.648, 13.157, 12.614], [5.349, 11.133, 12.225], [11.538, 8.908, 3.712], [8.72, 10.974, 11.232], [1.051, 12.102, 7.565], [1.672, 3.805, 9.098], [6.776, 4.494, 14.178], [5.921, 12.939, 7.856], [5.731, 14.324, 2.845], [3.629, 2.683, 1.265], [14.461, 1.719, 2.37], [8.371, 3.575, 9.877], [12.434, 5.34, 14.754], [4.279, 9.294, 6.614], [0.857, 6.835, 12.929], [3.859, 9.42, 2.674], [9.34, 6.552, 12.498], [13.215, 14.687, 5.414], [3.825, 14.067, 14.334], [12.209, 4.312, 10.479], [9.295, 12.356, 4.589], [0.86, 7.894, 8.608], [2.744, 14.388, 10.447], [7.755, 8.611, 5.123], [4.98, 5.748, 3.207], [9.76, 14.649, 8.425], [12.935, 8.712, 11.314], [14.646, 1.944, 12.928], [11.203, 3.305, 6.813], [9.253, 6.236, 2.269], [3.733, 3.559, 11.86], [5.618, 5.381, 7.704], [12.062, 11.503, 8.121], [9.18, 7.811, 8.337], [12.704, 5.204, 3.801], [4.446, 7.718, 10.857], [0.296, 9.941, 0.524], [1.226, 10.922, 11.632], [6.798, 0.296, 11.243], [12.429, 13.055, 2.058], [14.142, 0.531, 9.238], [6.541, 8.383, 14.714]]}}, "structure_relaxed_by_dft": {"cubic_cell_side_angstrom": 14.854, "positions_angstrom": {"Ga": [[7.328, 6.341, 10.2], [4.779, 13.75, 12.05], [4.257, 4.611, 14.432], [8.965, 2.276, 7.712], [10.928, 13.702, 14.723], [0.131, 1.231, 6.856], [6.838, 6.154, 1.487], [11.885, 7.816, 13.792], [1.888, 8.498, 11.149], [11.115, 4.555, 12.958], [1.503, 10.478, 2.759], [1.712, 9.647, 6.926], [12.221, 14.196, 7.849], [13.324, 2.565, 0.279]], "Ge": [[10.991, 5.625, 5.887], [5.113, 10.361, 9.307], [9.205, 8.855, 2.803], [0.425, 3.716, 6.818], [4.972, 11.761, 5.689], [2.843, 6.636, 0.037], [3.964, 8.95, 0.077], [8.113, 10.399, 1.099], [11.225, 1.259, 0.244], [1.902, 6.912, 4.643], [3.114, 11.166, 13.775], [8.731, 6.469, 5.148], [2.68, 12.868, 5.658], [8.952, 13.806, 11.876], [7.834, 10.121, 8.691], [2.804, 11.818, 9.723], [14.53, 5.905, 5.834]], "In": [[11.098, 7.142, 10.347], [12.231, 2.351, 4.186], [12.933, 11.65, 4.823], [1.542, 3.745, 2.852], [12.401, 10.317, 1.352], [3.21, 6.19, 8.887], [5.653, 2.788, 9.609], [8.32, 0.257, 3.897], [0.216, 4.429, 11.616], [2.61, 1.635, 13.744], [9.124, 12.051, 7.257], [6.767, 4.667, 5.203], [11.448, 11.288, 10.803], [11.516, 1.347, 10.897], [4.354, 0.575, 8.34], [6.576, 1.09, 0.017], [6.908, 11.607, 3.533], [0.041, 13.189, 14.659]], "Te": [[9.712, 2.36, 13.313], [7.061, 1.841, 5.946], [0.999, 6.393, 2.014], [2.689, 0.621, 5.971], [8.357, 13.365, 14.482], [10.322, 10.113, 14.371], [2.667, 4.018, 5.432], [12.616, 7.175, 7.215], [9.951, 2.168, 2.455], [1.354, 12.986, 3.424], [0.253, 9.205, 4.765], [12.355, 13.402, 12.44], [5.327, 11.225, 12.241], [11.687, 8.947, 3.677], [8.666, 10.951, 11.108], [1.006, 12.048, 7.644], [1.664, 3.733, 9.19], [6.803, 4.566, 14.297], [5.872, 12.992, 7.925], [5.908, 14.197, 2.884], [3.622, 2.695, 1.323], [14.573, 1.666, 2.404], [8.415, 3.604, 9.909], [12.774, 5.075, 0.053], [4.28, 9.297, 6.681], [0.824, 6.883, 13.048], [3.936, 9.583, 2.622], [9.506, 6.594, 12.664], [13.153, 14.768, 5.407], [3.802, 14.101, 14.453], [12.394, 4.538, 10.553], [9.654, 12.726, 4.527], [0.861, 7.819, 8.687], [2.718, 14.374, 10.489], [7.566, 9.04, 4.835], [5.029, 5.735, 3.266], [9.703, 14.69, 8.58], [12.964, 8.983, 11.256], [14.776, 1.861, 12.945], [11.291, 3.176, 6.925], [9.291, 6.211, 2.454], [3.778, 3.558, 11.962], [5.631, 5.312, 7.857], [12.028, 11.549, 8.004], [9.156, 7.711, 8.353], [12.754, 5.198, 3.912], [4.397, 7.829, 10.924], [0.223, 9.977, 0.479], [1.161, 10.975, 11.709], [6.719, 0.471, 11.503], [12.513, 13.078, 1.891], [14.185, 0.402, 9.201], [6.654, 8.378, 14.803]]}}, "structure_as_vasp_had_left_it": {"cubic_cell_side_angstrom": 14.869, "positions_angstrom": {"Ga": [[7.373, 6.383, 10.287], [4.818, 13.758, 12.038], [4.239, 4.611, 14.407], [8.957, 2.343, 7.75], [10.913, 13.689, 14.78], [0.15, 1.258, 6.829], [6.855, 6.13, 1.413], [11.934, 7.787, 13.794], [1.885, 8.523, 11.137], [11.125, 4.526, 12.966], [1.521, 10.519, 2.761], [1.695, 9.695, 6.919], [12.253, 14.272, 7.878], [13.326, 2.535, 0.279]], "Ge": [[11.006, 5.738, 5.861], [5.12, 10.368, 9.329], [9.213, 8.84, 2.775], [0.416, 3.75, 6.786], [4.988, 11.775, 5.719], [2.839, 6.649, 0.006], [3.959, 8.965, 0.075], [8.101, 10.42, 1.077], [11.216, 1.237, 0.268], [1.904, 6.986, 4.595], [3.112, 11.194, 13.779], [8.702, 6.347, 5.022], [2.701, 12.906, 5.654], [8.981, 13.82, 11.893], [7.856, 10.114, 8.743], [2.808, 11.842, 9.711], [14.556, 5.954, 5.813]], "In": [[11.133, 7.103, 10.352], [12.24, 2.384, 4.201], [12.838, 11.672, 4.872], [1.537, 3.776, 2.832], [12.434, 10.314, 1.362], [3.205, 6.225, 8.833], [5.639, 2.826, 9.607], [8.327, 0.193, 3.923], [0.217, 4.41, 11.614], [2.608, 1.598, 13.748], [9.133, 12.096, 7.347], [6.665, 4.608, 5.207], [11.472, 11.28, 10.877], [11.585, 1.265, 11.023], [4.37, 0.598, 8.349], [6.589, 1.078, 0.133], [6.835, 11.528, 3.539], [0.064, 13.249, 14.797]], "Te": [[9.698, 2.346, 13.35], [7.067, 1.82, 5.983], [0.982, 6.428, 1.98], [2.713, 0.654, 5.954], [8.342, 13.341, 14.489], [10.358, 10.063, 14.393], [2.672, 4.061, 5.418], [12.653, 7.231, 7.228], [9.941, 2.144, 2.482], [1.405, 13.035, 3.396], [0.235, 9.258, 4.753], [12.412, 13.358, 12.549], [5.332, 11.222, 12.239], [11.694, 8.935, 3.689], [8.679, 10.951, 11.164], [0.998, 12.1, 7.639], [1.662, 3.759, 9.159], [6.785, 4.555, 14.229], [5.895, 13.016, 7.95], [5.881, 14.223, 2.933], [3.617, 2.702, 1.299], [14.586, 1.671, 2.417], [8.403, 3.635, 9.967], [12.798, 5.053, 0.034], [4.259, 9.305, 6.692], [0.823, 6.895, 13.028], [3.933, 9.547, 2.643], [9.533, 6.585, 12.686], [13.153, 14.801, 5.415], [3.873, 14.102, 14.462], [12.389, 4.477, 10.552], [9.653, 12.678, 4.593], [0.841, 7.854, 8.673], [2.728, 14.394, 10.505], [7.633, 8.849, 4.874], [5.038, 5.717, 3.199], [9.739, 14.777, 8.613], [12.998, 8.957, 11.265], [14.779, 1.83, 12.952], [11.249, 3.285, 6.903], [9.326, 6.178, 2.362], [3.745, 3.543, 11.949], [5.679, 5.373, 7.864], [12.056, 11.622, 8.081], [9.176, 7.698, 8.379], [12.767, 5.238, 3.89], [4.391, 7.836, 10.909], [0.249, 10.015, 0.473], [1.158, 11.003, 11.697], [6.752, 0.457, 11.468], [12.497, 13.075, 1.944], [14.216, 0.499, 9.2], [6.647, 8.378, 14.784]]}}, "notes_on_the_results": {"why_null": "Values of youngs_modulus_gpa, bulk_modulus_gpa and shear_modulus_gpa that aren't known to be sound are left out."}, "run_times": ["melt and quench on a learned NEP in LAMMPS, and an anneal on PET-MAD-S 1.6, 6 runs (98 to 102 atoms): 704 to 1,398 s each on 4 vCPUs (AMD EPYC, Intel Xeon).", "r²SCAN+rVV10 relaxation in our DFT code, 6 runs (98 to 102 atoms): 60 to 237 s each on 8 vCPUs (AMD EPYC, Intel Xeon).", "r²SCAN optical spectrum and HSE06 levels in our DFT code, 6 runs (98 to 102 atoms): 125 to 314 s each on 16 vCPUs (AMD EPYC, Intel Xeon)."]}